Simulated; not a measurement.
{"formula": "Co2(AsO4)(OH)", "space_group": "Pnnm", "property": "refractive index and optical absorption", "method": {"name": "r²SCAN+U by independent particles, moved to HSE06's gap, without excitons, local fields, phonons or spin–orbit coupling", "program": "dft", "known_error": "We have no test on magnets, and in our tests on 54 other crystals with direct gaps over 1.2 eV, it missed the refractive index measured below the gap by 3% on average."}, "notes": ["In a magnet one shift for all transitions is crude, and those within an ion's own shell, which colour many such crystals, are missing.", "The onsets share the error of HSE06's gap. In our tests on 44 magnetic insulators of 3d metals, HSE06 missed the measured gap, mostly an edge of absorption, by 0.7 eV on average, and was usually too wide.", "The remaining notes are on the crystal's structure and ground state.", "In our tests on oxides, the gap in r²SCAN with a U missed measured ones by 0.5 eV on average, and was about as often too wide as too narrow.", "r²SCAN+U can choose the wrong magnetic order, or give one to a crystal that really has none."], "structure": {"cell": {"a": 8.323, "b": 8.546, "c": 6.097}, "sites": [["Co", "4e", 0, 0, 0.2461], ["Co", "4g", 0.1375, 0.3729, 0], ["H", "4g", 0.2162, 0.0883, 0], ["As", "4g", 0.2486, 0.7464, 0], ["O", "4g", 0.1025, 0.6091, 0], ["O", "4g", 0.1079, 0.1286, 0], ["O", "4g", 0.4238, 0.6454, 0], ["O", "8h", 0.2294, 0.8634, 0.2228]], "relaxed_in": "r²SCAN+U (U = 2.3 eV on Co)", "starting_structure": "a measured one from the Crystallography Open Database"}, "values": {"refractive_index_at_long_wavelengths": 1.77, "electronic_permittivity": 3.13, "refractive_index_at_589_nm": 1.8, "refractive_index_at_589_nm_by_polarisation": {"along a": 1.79, "along b": 1.81, "along c": 1.8}, "birefringence_at_long_wavelengths": 0.015, "birefringence_at_589_nm": 0.017, "abbe_number": 35, "onset_of_direct_absorption_at_1_per_μm_eV": 4.25, "onset_above_band_gap_eV": 0.73, "onset_of_direct_absorption_at_10_per_μm_eV": 5.13, "direct_absorption_at_589_nm_per_μm": 0, "efficiency_of_an_ideal_solar_cell_0.5_μm_thick_by_direct_absorption_percent": 0.0}, "ground_state": {"method": "r²SCAN+U", "program": "dft", "energy_above_hull_meV_per_atom": 0, "magnetic_order": "antiferromagnetic"}, "notes_on_the_results": {"notes": ["Every transition is moved up by 0.97 eV, which makes the least direct gap 3.52 eV, as in HSE06. That is also its band gap.", "The transition across r²SCAN+U's least direct gap, at Γ, is forbidden or nearly so: its Kane energy 2|p|²/m is under 0.01 eV. The first transition at that point whose mean Kane energy is 1 eV or more lies 2.03 eV higher.", "Direct absorption that is under 1 per μm, but can still matter in a thick piece, begins at the least direct gap of 3.52 eV.", "Some polarisation reaches 1 per μm at 4.08 eV, and at 4.43 eV all of them do, a spread of 0.34 eV. By axis, it is first reached at 4.43 eV along a, 4.42 eV along b and 4.08 eV along c.", "Up to 11 eV, the mean ε₂, smoothed, has peaks of 2.1 at 6.8 eV and 2.6 at 8.6 eV."]}, "run_times": {"this_property": ["HSE06 single point (36 atoms, 16 k-points, spin-polarised): 11 min on 16 vCPUs (AMD EPYC).", "r²SCAN+U single point with independent-particle optics, 2 runs (36 atoms, 108 k-points, spin-polarised): 3.7 min (1 k-point for the optics, 94 empty bands) and 35 min (138 empty bands) on 16 vCPUs.", "Together these used 13 vCPU-hours."]}}